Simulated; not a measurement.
{"material": "amorphous Al₆₁Ba₃₉ oxynitride with 17% N", "nominal_atomic_percent": {"Al": 27.69, "Ba": 17.71, "N": 9.28, "O": 45.32}, "how_its_cells_were_made": "The learned potential PET-MAD-S 1.6 cooled 6 melts of about 98 atoms (starting temperature 3600 to 4000 K) at 79 to 89 K/ps, with its pressure corrected to DFT's, to 45% of their starting temperature, and then to 300 K in a few ps. VASP, in r²SCAN+rVV10 without spin, then relaxed each glass's atoms and volume at 0 K. Springs kept the hot anions from pairing. So fast a quench leaves more disorder than a real glass has, and the composition may really crystallise or unmix.", "cell": "Number 5 of 6. One cell's values scatter about the glass's.", "atoms_in_the_cell": {"Al": 27, "Ba": 17, "N": 9, "O": 44}, "structure": {"method": "A learned potential's quench, last relaxed in r²SCAN+rVV10 by our DFT code.", "cubic_cell_side_angstrom": 11.49, "positions_angstrom": {"Al": [[0.0, 3.76, 3.33], [0.11, 6.86, 4.08], [5.05, 10.44, 0.06], [6.58, 3.88, 10.09], [0.79, 1.62, 8.92], [9.99, 5.78, 5.8], [2.04, 10.87, 9.43], [8.66, 0.73, 7.03], [2.93, 10.59, 6.38], [1.46, 6.35, 2.13], [9.87, 8.53, 2.26], [10.2, 10.88, 8.48], [9.28, 2.32, 8.85], [3.6, 3.02, 10.08], [2.69, 9.01, 0.91], [4.75, 2.66, 4.4], [10.39, 5.8, 8.48], [1.86, 2.09, 5.8], [5.6, 8.65, 5.58], [4.43, 8.95, 8.65], [2.64, 8.49, 4.03], [6.04, 11.48, 5.17], [7.69, 6.62, 3.98], [2.54, 3.23, 1.72], [4.32, 5.81, 8.64], [2.52, 0.62, 0.09], [11.02, 3.01, 6.45]], "Ba": [[11.31, 8.13, 10.84], [1.99, 5.14, 6.63], [4.56, 5.78, 4.19], [8.3, 2.78, 4.37], [0.72, 8.6, 7.46], [6.66, 9.08, 2.45], [5.39, 0.62, 8.33], [10.68, 0.96, 0.83], [3.22, 0.18, 3.28], [11.3, 11.08, 4.57], [4.86, 6.19, 0.31], [7.82, 9.47, 10.27], [8.92, 5.39, 1.01], [5.96, 2.01, 1.22], [8.54, 8.68, 6.47], [0.93, 4.6, 10.6], [6.94, 4.92, 7.0]], "N": [[1.24, 4.5, 2.03], [9.41, 2.37, 6.9], [2.44, 1.49, 9.89], [0.4, 11.33, 8.79], [2.01, 10.32, 11.22], [8.75, 0.48, 8.9], [0.41, 2.67, 4.81], [3.04, 10.07, 8.13], [1.93, 6.82, 3.88]], "O": [[6.61, 7.22, 5.26], [3.4, 3.65, 0.23], [6.02, 3.77, 4.75], [1.92, 0.39, 5.76], [10.84, 7.41, 5.55], [5.66, 1.15, 3.89], [3.18, 4.48, 9.12], [2.16, 7.25, 0.76], [10.9, 2.51, 9.67], [10.99, 5.22, 4.29], [1.76, 1.59, 1.4], [2.32, 9.45, 2.58], [2.02, 9.41, 5.38], [6.68, 9.91, 4.85], [9.81, 10.9, 6.63], [10.12, 3.0, 2.4], [5.84, 5.34, 9.42], [8.52, 5.35, 4.88], [9.96, 9.18, 8.87], [5.27, 10.01, 9.86], [5.32, 2.61, 9.94], [8.83, 7.92, 3.56], [4.48, 8.95, 0.85], [10.09, 5.68, 10.21], [0.55, 6.45, 8.63], [6.69, 6.35, 2.56], [11.24, 7.28, 2.34], [1.06, 2.54, 7.39], [4.39, 5.81, 6.9], [3.46, 2.74, 5.58], [3.88, 2.95, 2.86], [6.66, 10.87, 0.62], [4.49, 11.13, 5.84], [9.07, 8.2, 0.72], [7.11, 0.79, 6.27], [10.32, 10.23, 2.36], [4.16, 0.36, 0.64], [5.63, 8.86, 7.33], [9.14, 6.39, 7.38], [7.99, 3.43, 9.21], [6.81, 4.21, 0.29], [4.01, 7.39, 9.35], [10.87, 4.7, 6.99], [4.37, 8.45, 4.35]]}}, "density": {"method": "The volume that VASP's r²SCAN+rVV10 gave after the learned potential's quench.", "known_error": "It was 4% from the measured density (root mean square) in 45 oxide glasses and dense films.", "g_per_cm3": 4.26}, "thermal_conductivity": {"method": "Calculated by the harmonic theory of Allen and Feldman, in r²SCAN+rVV10 without spin, by our plane-wave PAW DFT code. That relaxed the cell's atoms again at its volume, to 0.003 eV/Å, and found its force constants by perturbation theory, at 500 eV and Γ. They were interpolated to 4×4×4 wavevectors, with the long-ranged forces of the Born charges. A mode's diffusivity sums its couplings to the others by the heat flux, and we gave that sum's delta function a Gaussian's standard deviation of 1.2 meV, which is four spacings of the lower half of the modes. The modes have Bose–Einstein statistics, and the structure is frozen at every temperature. Anharmonicity, the long free paths of sound waves, any electrons' heat and a film's interfaces are left out.", "known_error": "It usually reads low, and it failed its check on films. For about 55 bulk oxide glasses at room temperature, it gave a median 0.8 of the measured value, and 0.65 to 1.1 for eight in ten. About a quarter of those were measured as diffusivities, which we multiplied by our own heat capacities. For 19 oxide and nitride films the median was 0.8 too, but that range was 0.5 to 1.6, and it predicted the changes between one laboratory's films no better than assuming none. In–Zn and In–Ga–Zn oxides read 0.45 to 0.75, and no oxide of Hf or Zr could be checked. Other temperatures are nearly unchecked, and the cold values can be much lower still, as Si₃N₄'s was at 100 K.", "at_300_k_w_per_m_k": 0.651, "along_x_y_and_z_at_300_k_w_per_m_k": [0.653, 0.679, 0.623], "by_temperature_w_per_m_k": {"100 K": 0.313, "150 K": 0.442, "200 K": 0.536, "250 K": 0.603, "300 K": 0.651, "400 K": 0.713, "500 K": 0.748, "600 K": 0.769}}, "dielectric_response": {"method": "Perturbation theory in r²SCAN+rVV10 by our DFT code, on a shifted 2×2×2 mesh, with the ions' part from the harmonic modes at Γ. One soft mode can dominate that part in a cell.", "known_error": "These weren't themselves checked against measurements. In 356 oxide cells both constants were a median 2% above those of a method in VASP, whose static constant erred by about 25% against measured oxides. That one was 1.6 to 1.8 times too high for five of nine films with much La or Zr, and only 0.4 to 0.6 of the four highest measured constants, those of Nb₂O₅, SrTa₂O₆, LaLuO₃ and a bismuth borate.", "electronic_dielectric_constant": 3.29, "static_dielectric_constant": 12.5, "mean_born_charges_e": {"Al": 2.45, "Ba": 2.65, "N": -2.26, "O": -2.06}}, "run_times": ["r²SCAN+rVV10 relaxation, perturbation theory with a field and Allen–Feldman sums in our DFT code (97 atoms): 458 s on 16 vCPUs (AMD EPYC)."]}